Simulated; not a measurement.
{"material": "amorphous SiO₂/largely crystalline HfO₂ with an oxide layer of 75% Y and 25% Lu", "family": "dipole layers between amorphous silica and largely crystalline hafnia", "design": {"dopant": "Y", "codopant": "Lu", "share": 25}, "added_cations_1e14_per_cm2": {"Lu": 1.81, "Y": 5.44}, "method": "Learned potentials made this structure. NEP89 quenched the two films, and PET-MAD relaxed them, and then, with every mass set to 25 u, melted the middle of the stack at 5000 K, held it at 3200 K for 4.5 ps, cooled it to 1400 K in 9 ps and then to 100 K, and relaxed it. r²SCAN at 500 eV (PAW, Γ point, dipole correction) then relaxed it for up to 12 steps, towards 0.12 eV/Å. Atoms tagged 0 stayed where the potentials put them, and those tagged 2 moved as one body. The undoped stacks' and crystalline oxides' values were calculated beforehand in the DFT code, with the same PAW files. A threshold shift is the vacuum step of a blank, which is the same stack with a layer of HfO₂, less this stack's.", "check_against_measurements": "This method missed its check: for six elements, differences between mean shifts were 0.32 V off, where 0.25 was allowed and predicting no change gives 0.44. That supports a large change's direction, and not its size. The other quantities are unchecked. No measured shift was compared for Lu. Measured with Y alone, in other stacks: −0.14 V for 0.1 nm of its oxide, and −0.22 V for 0.7 nm (Zheng et al., IEEE Transactions on Electron Devices, 2022).", "limits": "There is no silicon channel, gate metal or fixed charge, and the layer was put at the interface by hand. The potentials have no explicit long-range electrostatics. PET-MAD's energies favour large dipoles more than r²SCAN's do, so it probably exaggerates differences between layers. The slab's free faces can set its gap. The melt's height is fixed by an assumed volume for each oxide, which the added thickness mostly repeats.", "note": "This is one small glass. Its step scatters from glass to glass by 0.6 to 1.2 V, depending on the layer, so only the mean of many is a prediction. A state's shares are as the DFT code divides it among the atoms, and another division would give other shares.", "zero_of_the_shifts": "The blank only adds HfO₂ to HfO₂, which should shift nothing, yet its vacuum step lies 0.26 ± 0.05 V from that of the stack with no layer, for an unknown cause. So the zero of these shifts is unsure by about that much, and those from the blank were mostly more negative than the measured ones.", "threshold_shift_of_all_cells_V": {"mean": -0.288, "standard_error": 0.077, "cells": 128, "mean_from_the_stack_with_no_layer": -0.024}, "r2SCAN": {"vacuum_step_hafnia_less_silica_eV": -2.277, "slab_gap_eV": 3.556, "highest_filled_state_shares": {"Si": 0.02, "O": 0.94, "Hf": 0.01, "Y": 0.03, "Lu": 0.0}, "lowest_empty_state_shares": {"Si": 0.0, "O": 0.44, "Hf": 0.54, "Y": 0.02, "Lu": 0.0}, "threshold_shift_V": 0.661, "largest_force_left_eV_per_angstrom": 0.474, "dopants": {"Lu": {"effective_coordination_number": 5.63, "oxygen_bond_angstrom": 2.258, "share_of_its_oxygens_on_Si": 0.27, "share_of_its_oxygens_on_Hf": 0.82}, "Y": {"effective_coordination_number": 5.07, "oxygen_bond_angstrom": 2.261, "share_of_its_oxygens_on_Si": 0.36, "share_of_its_oxygens_on_Hf": 0.55}}, "Si_O_Si_bridges": 44, "oxygens_on_one_Si": 8, "O_O_bonds": 0}, "structure_from_the_learned_potentials": {"cell_angstrom": [10.5, 10.5, 29.0], "elements": "Si O Si O O O O O O Si O O O O Si Si O Si O Si O O O O Si O Si Si O O Si O O Si Si Si O O O Si O Si O O O Si Si Si Si O O O O O O O O O O O Si Si O O Si O O Si O O O O Hf O O O O O O O O O O O Hf Hf Hf O Hf O O O O O Hf Hf O O Hf O Hf O O O Hf O O O O Hf Hf O O Hf O O O O Hf Hf O O Hf Hf O O Hf O O Hf O O O Hf Hf O O O Hf O Hf O Hf O Y O O O O Y Lu O Y Lu O Y O O Y O O O O Y", "tags": "11101010110010101110000110000110000010011010110111100110111000100001110011112122211211121222111221212222121122212221211121121112211112211221222211111111111111111111", "positions_angstrom": [[2.799, 8.812, 11.589], [10.215, 1.134, 10.39], [8.294, 10.398, 14.302], [9.895, 1.526, 6.114], [7.529, 3.445, 10.062], [2.95, 8.216, 5.392], [3.772, 8.423, 12.824], [3.954, 6.67, 8.817], [8.763, 2.663, 12.191], [9.797, 1.428, 11.984], [7.539, 0.433, 5.346], [5.524, 9.154, 5.317], [1.621, 7.733, 11.609], [8.316, 4.594, 7.758], [6.694, 9.153, 10.808], [4.426, 3.384, 8.64], [3.567, 4.47, 12.28], [7.214, 4.576, 8.928], [2.017, 2.123, 10.412], [0.412, 2.685, 6.657], [1.203, 8.597, 7.304], [1.874, 0.763, 8.282], [1.94, 2.366, 6.241], [7.252, 6.0, 9.681], [7.026, 6.375, 11.263], [10.326, 4.081, 6.092], [7.068, 9.426, 5.787], [8.041, 10.284, 8.387], [0.317, 2.795, 8.286], [5.812, 8.387, 9.676], [2.188, 1.44, 11.867], [9.375, 7.399, 7.338], [2.1, 6.208, 6.886], [9.219, 7.242, 5.72], [4.06, 9.236, 6.047], [2.875, 1.327, 7.092], [0.785, 1.855, 12.654], [3.12, 4.274, 8.312], [8.546, 5.795, 5.395], [7.525, 3.606, 11.676], [5.843, 10.071, 11.778], [1.636, 7.568, 6.114], [7.553, 7.915, 11.499], [5.764, 4.244, 8.287], [7.814, 5.153, 12.087], [4.48, 3.278, 11.774], [8.265, 1.59, 6.223], [4.366, 8.212, 9.043], [0.702, 6.814, 10.594], [4.558, 3.002, 10.192], [7.712, 10.106, 9.936], [0.289, 7.352, 5.187], [3.415, 0.221, 6.048], [0.125, 5.766, 11.659], [3.336, 8.93, 10.076], [9.588, 9.929, 8.051], [5.514, 6.263, 11.717], [2.304, 10.334, 11.999], [9.14, 0.217, 12.902], [7.849, 1.303, 7.802], [10.303, 8.498, 8.101], [2.657, 5.803, 8.361], [1.533, 5.965, 9.486], [7.112, 9.356, 7.419], [8.732, 4.411, 6.214], [4.313, 8.902, 7.598], [8.168, 8.371, 5.186], [0.907, 1.662, 9.306], [8.796, 8.958, 14.987], [10.423, 7.932, 9.644], [4.19, 2.051, 7.738], [7.878, 3.098, 5.721], [2.976, 10.248, 16.442], [5.975, 4.833, 18.518], [0.67, 5.725, 20.172], [0.121, 6.397, 15.087], [0.782, 4.278, 23.813], [3.691, 3.208, 19.481], [4.284, 4.278, 23.813], [0.784, 9.527, 23.814], [9.536, 1.869, 21.804], [4.246, 0.596, 20.195], [2.107, 1.613, 17.404], [7.784, 9.526, 23.813], [6.053, 10.385, 19.359], [2.42, 4.915, 19.342], [6.026, 6.773, 19.503], [4.285, 9.526, 23.813], [2.717, 8.4, 19.761], [6.035, 9.844, 21.994], [6.032, 1.871, 21.804], [9.535, 9.843, 21.993], [8.128, 4.218, 16.536], [8.223, 8.482, 19.491], [9.621, 2.586, 19.869], [2.533, 8.376, 23.384], [4.281, 7.086, 23.751], [4.386, 5.658, 20.234], [9.535, 3.127, 23.386], [2.798, 5.121, 14.642], [4.284, 5.712, 22.283], [7.786, 4.277, 23.814], [7.786, 7.085, 23.754], [4.286, 1.837, 23.76], [9.578, 6.944, 19.649], [2.534, 4.596, 21.995], [1.033, 3.22, 19.664], [9.872, 9.795, 17.401], [9.535, 4.591, 21.991], [6.034, 3.126, 23.387], [9.535, 8.376, 23.385], [7.938, 0.496, 20.132], [0.784, 7.085, 23.758], [4.286, 0.464, 22.288], [2.528, 7.122, 21.8], [4.931, 8.543, 19.614], [0.785, 1.836, 23.759], [3.435, 1.177, 15.153], [6.41, 5.198, 16.53], [10.304, 8.203, 16.057], [2.536, 1.874, 21.805], [7.861, 3.403, 20.075], [9.593, 9.919, 19.318], [2.534, 3.128, 23.388], [6.438, 10.205, 17.452], [6.479, 7.089, 17.567], [2.473, 1.571, 19.435], [6.036, 4.594, 21.995], [6.035, 7.12, 21.802], [5.849, 3.419, 19.89], [9.887, 6.89, 17.622], [0.565, 0.738, 20.112], [7.81, 6.016, 20.184], [7.786, 0.462, 22.286], [0.784, 5.713, 22.284], [1.947, 4.566, 17.482], [5.437, 3.477, 16.169], [7.784, 1.835, 23.756], [0.786, 0.464, 22.287], [0.501, 8.511, 19.828], [7.786, 5.711, 22.284], [9.538, 7.119, 21.802], [6.034, 8.377, 23.384], [2.535, 9.848, 21.996], [4.666, 10.41, 13.524], [8.573, 1.142, 15.337], [0.646, 3.313, 15.296], [6.056, 1.881, 18.689], [4.358, 9.129, 15.584], [0.083, 1.302, 16.288], [6.33, 8.565, 15.994], [6.052, 3.159, 12.296], [4.352, 6.28, 13.454], [7.19, 2.102, 16.851], [6.692, 10.16, 14.368], [3.052, 3.354, 15.926], [3.666, 1.912, 12.417], [5.928, 6.477, 15.04], [0.987, 4.935, 13.507], [2.666, 6.884, 18.688], [9.318, 1.987, 17.977], [1.269, 9.582, 15.69], [2.699, 9.928, 18.487], [10.362, 4.88, 16.638]]}, "structure_after_r2SCAN": {"cell_angstrom": [10.5, 10.5, 29.0], "elements": "Si O Si O O O O O O Si O O O O Si Si O Si O Si O O O O Si O Si Si O O Si O O Si Si Si O O O Si O Si O O O Si Si Si Si O O O O O O O O O O O Si Si O O Si O O Si O O O O Hf O O O O O O O O O O O Hf Hf Hf O Hf O O O O O Hf Hf O O Hf O Hf O O O Hf O O O O Hf Hf O O Hf O O O O Hf Hf O O Hf Hf O O Hf O O Hf O O O Hf Hf O O O Hf O Hf O Hf O Y O O O O Y Lu O Y Lu O Y O O Y O O O O Y", "tags": "11101010110010101110000110000110000010011010110111100110111000100001110011112122211211121222111221212222121122212221211121121112211112211221222211111111111111111111", "positions_angstrom": [[2.777, 8.942, 11.553], [10.224, 1.203, 10.316], [8.604, 10.788, 14.177], [9.895, 1.526, 6.114], [7.468, 3.424, 10.058], [2.95, 8.216, 5.392], [3.786, 8.85, 12.824], [3.954, 6.67, 8.817], [8.687, 2.645, 12.162], [9.833, 1.536, 11.875], [7.539, 0.433, 5.346], [5.524, 9.154, 5.317], [1.818, 7.616, 11.617], [8.316, 4.594, 7.758], [6.77, 9.108, 10.784], [4.426, 3.384, 8.64], [3.37, 4.368, 12.308], [7.211, 4.557, 8.915], [2.012, 2.233, 10.355], [0.412, 2.685, 6.657], [1.203, 8.597, 7.304], [1.874, 0.763, 8.282], [1.94, 2.366, 6.241], [7.231, 5.98, 9.671], [6.996, 6.336, 11.24], [10.326, 4.081, 6.092], [7.068, 9.426, 5.787], [8.041, 10.284, 8.387], [0.317, 2.795, 8.286], [5.825, 8.375, 9.685], [2.114, 1.478, 11.775], [9.375, 7.399, 7.338], [2.1, 6.208, 6.886], [9.219, 7.242, 5.72], [4.06, 9.236, 6.047], [2.875, 1.327, 7.092], [0.777, 1.992, 12.605], [3.12, 4.274, 8.312], [8.546, 5.795, 5.395], [7.447, 3.574, 11.666], [6.011, 10.074, 11.777], [1.636, 7.568, 6.114], [7.563, 7.853, 11.507], [5.764, 4.244, 8.287], [7.736, 5.115, 12.087], [4.389, 3.28, 11.777], [8.265, 1.59, 6.223], [4.377, 8.213, 9.039], [0.731, 6.858, 10.569], [4.552, 3.052, 10.2], [7.788, 10.054, 9.934], [0.289, 7.352, 5.187], [3.415, 0.221, 6.048], [0.102, 5.854, 11.629], [3.366, 8.979, 10.054], [9.588, 9.929, 8.051], [5.47, 6.271, 11.723], [1.96, 10.366, 11.727], [9.312, 0.24, 12.715], [7.849, 1.303, 7.802], [10.303, 8.498, 8.101], [2.657, 5.803, 8.361], [1.519, 5.976, 9.465], [7.112, 9.356, 7.419], [8.732, 4.411, 6.214], [4.313, 8.902, 7.598], [8.168, 8.371, 5.186], [0.929, 1.688, 9.272], [9.029, 9.387, 14.97], [10.486, 8.013, 9.665], [4.19, 2.051, 7.738], [7.878, 3.098, 5.721], [3.415, 10.834, 16.295], [6.192, 5.589, 18.349], [1.086, 6.674, 19.872], [0.662, 7.042, 14.836], [1.128, 5.216, 23.494], [4.032, 4.067, 19.226], [4.629, 5.216, 23.494], [1.128, 10.465, 23.494], [9.88, 2.807, 21.484], [4.702, 1.53, 19.877], [2.496, 2.324, 17.141], [8.129, 10.464, 23.493], [6.489, 11.118, 19.054], [2.758, 5.756, 18.988], [6.353, 7.542, 19.235], [4.63, 10.464, 23.494], [2.976, 9.042, 19.435], [6.38, 10.782, 21.674], [6.377, 2.809, 21.485], [9.88, 10.781, 21.673], [8.665, 4.809, 16.424], [8.657, 9.406, 19.125], [9.937, 3.374, 19.492], [2.878, 9.314, 23.065], [4.626, 8.024, 23.432], [4.516, 6.774, 19.904], [9.88, 4.065, 23.067], [3.346, 5.77, 14.537], [4.63, 6.65, 21.964], [8.131, 5.215, 23.495], [8.132, 8.023, 23.434], [4.63, 2.775, 23.441], [9.929, 7.837, 19.316], [2.879, 5.534, 21.676], [1.285, 4.127, 19.228], [10.457, 10.44, 17.062], [9.88, 5.529, 21.672], [6.38, 4.064, 23.068], [9.88, 9.314, 23.065], [8.284, 1.374, 19.852], [1.129, 8.023, 23.438], [4.631, 1.402, 21.968], [2.873, 8.06, 21.48], [5.386, 9.362, 19.174], [1.13, 2.774, 23.44], [4.044, 1.751, 15.094], [6.947, 5.803, 16.425], [10.797, 8.8, 15.778], [2.881, 2.812, 21.486], [8.196, 4.212, 19.651], [10.004, 10.841, 18.894], [2.879, 4.066, 23.069], [7.032, 10.937, 17.171], [7.084, 7.722, 17.406], [2.85, 2.361, 19.141], [6.38, 5.532, 21.676], [6.38, 8.058, 21.482], [6.194, 3.987, 19.557], [10.32, 7.562, 17.326], [0.956, 1.62, 19.822], [8.188, 6.895, 19.892], [8.13, 1.4, 21.967], [1.129, 6.651, 21.964], [2.451, 5.268, 17.15], [5.981, 4.124, 15.927], [8.129, 2.773, 23.436], [1.131, 1.402, 21.968], [0.883, 9.387, 19.503], [8.132, 6.649, 21.965], [9.882, 8.057, 21.482], [6.379, 9.315, 23.064], [2.88, 10.786, 21.677], [4.969, 10.779, 13.443], [9.063, 1.616, 15.017], [1.158, 3.927, 15.004], [6.412, 2.587, 18.261], [4.743, 9.61, 15.472], [0.582, 1.9, 15.889], [6.794, 9.149, 15.88], [5.965, 3.125, 12.316], [4.753, 6.96, 13.58], [7.645, 2.628, 16.492], [7.0, 10.754, 14.279], [3.599, 3.981, 15.715], [3.637, 1.818, 12.31], [6.446, 7.095, 14.954], [1.571, 5.377, 13.214], [2.87, 7.741, 18.119], [9.716, 2.408, 17.733], [1.751, 10.286, 15.356], [3.105, 10.718, 18.342], [10.882, 5.536, 16.343]]}, "run_times": ["melt and quench of 2 cells with the learned potential PET-MAD, 64 runs (164 atoms): 2,551 to 5,134 s each on 4 vCPUs (AMD EPYC, Intel Xeon).", "r²SCAN relaxation, 128 runs (164 atoms): 140 to 786 s each on 16 vCPUs (AMD EPYC, Intel Xeon).", "HSE06 single point, 4 runs (164 atoms): 558 to 772 s each on 16 vCPUs (AMD EPYC)."]}